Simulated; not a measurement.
{"formula": "Ba3Sc4O9", "space_group": "R-3m", "property": "Seebeck coefficient against doping and temperature", "of": {"carriers": "holes"}, "method": {"name": "Boltzmann equation at a constant relaxation time, on r²SCAN's bands with spin–orbit coupling", "program": "The DFT code and BoltzTraP2 26.3.1"}, "notes": ["BoltzTraP2 interpolated the bands from 100 k-points that symmetry leaves distinct, and misses further points near the edges by about 2 meV.", "Each mass is that of one parabolic band with as many holes and the same conductivity or Seebeck coefficient.", "The values without an axis are for grains of all orientations side by side.", "While one sign of carrier conducts, the coefficient depends on how the relaxation time changes with energy, and not on its length. The second set of values has scattering in proportion to the density of states, which in doped crystals missed measurements by more, nearly always falling short, and sometimes had the wrong sign.", "Doping only moves the Fermi level in the static crystal's bands, which is crude at 10²¹ per cm³. Phonon drag and polarons are left out, and whether the crystal can be so doped or so heated isn't calculated.", "The remaining notes are on the crystal's structure and ground state.", "The gap in r²SCAN is typically 20 to 30% too narrow, by our tests."], "caution": "Some of these results are doubtful; see the notes after them.", "values": {"net_doping_per_cm3": [1e+18, 1e+19, 1e+20, 1e+21], "seebeck_coefficient_microvolt_per_K": {"300 K": [540, 343, 161, 83], "600 K": [679, 482, 293, 156], "900 K": [782, 584, 389, 217]}, "seebeck_coefficient_with_scattering_by_density_of_states_microvolt_per_K": {"300 K": [480, 284, 103, -37], "600 K": [579, 382, 188, 19], "900 K": [658, 460, 264, 82]}, "seebeck_coefficient_by_axis_microvolt_per_K": {"a": {"300 K": [541, 344, 163, 80], "600 K": [678, 481, 291, 151], "900 K": [777, 579, 384, 212]}, "c": {"300 K": [533, 336, 150, 107], "600 K": [684, 487, 301, 184], "900 K": [809, 611, 417, 251]}}, "conductivity_over_relaxation_time_1e18_per_ohm_m_s": {"300 K": [0.02, 0.2, 1.9, 10], "600 K": [0.013, 0.13, 1.2, 8.4], "900 K": [0.0079, 0.079, 0.77, 6.4]}, "conductivity_over_relaxation_time_by_axis_1e18_per_ohm_m_s": {"a": {"300 K": [0.026, 0.26, 2.4, 14], "600 K": [0.016, 0.16, 1.5, 11], "900 K": [0.01, 0.1, 0.99, 8.2]}, "c": {"300 K": [0.0083, 0.082, 0.75, 3.3], "600 K": [0.005, 0.05, 0.47, 3.3], "900 K": [0.0034, 0.034, 0.33, 2.9]}}, "fermi_level_below_the_valence_band_top_eV": {"300 K": [-0.1, -0.04, 0.04, 0.16], "600 K": [-0.27, -0.15, -0.03, 0.12], "900 K": [-0.5, -0.32, -0.14, 0.05]}, "conductivity_mass_in_electron_masses": {"300 K": [1.4, 1.4, 1.5, 2.8], "600 K": [2.2, 2.2, 2.4, 3.4], "900 K": [3.6, 3.6, 3.7, 4.4]}, "seebeck_mass_in_electron_masses": {"300 K": [1.4, 1.4, 1.5, 2.9], "600 K": [2.1, 2.1, 2.2, 3.2], "900 K": [3.1, 3.1, 3.2, 3.7]}, "highest_power_factor_over_relaxation_time_1e10_W_per_m_K2_s": {"300 K": 6.9, "600 K": 20, "900 K": 30}, "doping_at_that_power_factor_per_cm3": {"300 K": 1e+21, "600 K": 1e+21, "900 K": 1e+21}, "seebeck_coefficient_at_that_power_factor_microvolt_per_K": {"300 K": 83, "600 K": 156, "900 K": 217}, "with_a_coefficient_of_at_least_100_microvolt_per_K": {"highest_power_factor_over_relaxation_time_1e10_W_per_m_K2_s": {"300 K": 4.8}, "doping_at_that_power_factor_per_cm3": {"300 K": 1e+20}, "seebeck_coefficient_at_that_power_factor_microvolt_per_K": {"300 K": 146}}, "gap_of_these_bands_eV": 3.97}, "structure": {"cell": {"a": 5.789, "c": 23.816}, "sites": [["Ba", "3a", 0, 0, 0], ["Ba", "6c", 0, 0, 0.4211], ["Sc", "6c", 0, 0, 0.1577], ["Sc", "6c", 0, 0, 0.2821], ["O", "9e", 0.5, 0, 0], ["O", "18h", 0.1614, 0.8386, 0.7769]], "relaxed_in": "r²SCAN", "starting_structure": "a calculated one, made by putting other elements into a structure from the Materials Project or the Crystallography Open Database and relaxing it with the learned potential PET-OMat"}, "ground_state": {"method": "r²SCAN", "program": "dft", "energy_above_hull_meV_per_atom": 0, "magnetic_order": "none"}, "notes_on_the_results": {"notes": ["The bands have a gap of 3.97 eV, against a gap of 3.97 eV without spin–orbit coupling.", "Within 0.3 eV of their top, the valence bands have maxima at the zone-boundary point k = (0, 0, 1.5) (one valley), at Γ (one valley, shared by 2 bands, 0.19 eV lower) and at Γ (one valley, 0.25 eV lower). Here k is in the reciprocal axes of the conventional cell. Valleys with a barrier of under 15 meV between them count as one.", "The highest power factor is sought among the dopings of 10¹⁷ to 10²¹ per cm³ that give the coefficient the carriers' own sign, and leave the Fermi level within 0.5 eV of the gap. At 300, 600 and 900 K it is still rising at one of those limits. At 300 K its coefficient is under 100 μV/K in size, so the carriers' own conduction of heat would leave a poor thermoelectric."], "on_the_method": {"known_error": "In our only tests with gaps over 1 eV in r²SCAN, on three oxides and TiCoSb, whose gaps reach 2.2 eV, it fell short of all 14 measured coefficients, typically by a third."}}, "run_times": {"this_property": ["r²SCAN+SOC single point with band energies, 2 runs (16 atoms, 49 k-points): 16 s (bands at 28 k-points) and 40 s (bands at 112 k-points) on 16 vCPUs (AMD EPYC).", "BoltzTraP2, band interpolation and Boltzmann transport (16 atoms, 16 bands, 100 irreducible k-points): 7 s on 4 vCPUs (AMD EPYC).", "BoltzTraP2, band interpolation and search for valleys (16 atoms, 16 bands, 100 irreducible k-points): 3 s on 4 vCPUs (AMD EPYC).", "Together these used 16 vCPU-minutes."]}}